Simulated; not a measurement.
{"subject": "A step of wet etching: the Si–O bond of Si(OH)₃–OH, attacked in water by NH₃, with 3 further water molecules", "context": "The molecule can be a dissolved product of etching. The etchant is met in ammonia and the SC-1 clean. Clusters and etchants are crossed systematically, so this needn't be a workable etch, and one step's rate isn't a film's etch rate.", "cluster_smiles": "O[Si:1](O)(O)[OH:2]", "etchant_smiles": "[NH3:3]", "numbered_atoms": "1 is the centre, 2 leaves it, and 3 or an atom like it attacks. Protons on N, O, S and halogens are free to move, so the names are of the starting forms.", "total_charge": 0, "method": {"search": "A learned potential (OrbMol-v2), with a correction for the solvent that we fitted to DFT, searched at random for the complexes, intermediates and saddles, with protons passing directly or by way of the other molecules. It kept only paths on which the named etchant breaks the named bond, though a water may bind the centre too, and which leave the cluster's other bonds whole. So an attack by another of the molecules, on another bond or on a capping group may be faster. Most of that search ran on a quicker network that we taught to copy the potential, which then refined the lowest. All structures are closed shells, so no path by way of radicals, or of the solid's own electrons and holes, was searched.", "structures_and_vibrations": "B3LYP-D4 in PySCF, in a C-PCM continuum of water with SMD's radii (but at least 2 Å for metals), then converged the lowest candidates, followed each saddle downhill to both its ends by relaxations in short steps, and gave the vibrations, by differences of its forces. Its basis is def2-SVP on H to F, and def2-TZVP on heavier atoms without the main groups' f functions, with diffuse functions on N, chalcogens and halogens. Every structure, vibration and energy here is from DFT or beyond. ", "energies": "Final energies are single points by PySCF, in the def2-TZVPD basis with density fitting, in SMD's continuum of water at 25 °C, with SMD18's radii for Br and I and at least 2 Å for each metal. Elements past Kr have def2's scalar-relativistic core potentials, and there is no other relativity, no spin–orbit coupling and no counterpoise correction. The second continuum is C-PCM, with 1.2 times the van der Waals radii (1.32 Å for H, and at least 2.4 Å for metals) and no surface tensions. The values in a vacuum are on the same structures. There most ions with two or more negative charges don't bind their last electrons, which only the basis holds in. CCSD(T) is a composite estimate of its basis limit in a vacuum, with ωB97M-V's solvation energy added: Hartree–Fock in quadruple zeta, MP2's correlation extrapolated from triple and quadruple zeta (both by PySCF), and Psi4's DLPNO-CCSD(T) less its local MP2 in triple zeta, with its normal cut-offs, but for a tight one on pairs and looser ones on triples. The bases are jun-cc-pV(n+d)Z for H, B to F and Al to Cl, cc-pwCVnZ for the d block, and aug-cc-pwCVnZ less its highest diffuse shell for the heavier p block, with core potentials from Cu on. The d block's outer cores and the heavier p block's d shells are correlated, and other cores are frozen. On 14 small reactions of ours, the local approximation was 0.014 eV (0.6% of their mean size) from canonical CCSD(T) on average, and at most 0.04 eV (3%), and bound every complex a little too weakly. ωB97M-V was repeated in def2-QZVPPD, as a check of the basis. Psi4 repeated ωB97M-V as a second code, with PCMSolver's IEF-PCM on the same spheres, in the median of five tilings. It began from PySCF's orbitals in a small basis, and took from PySCF SMD's surface tensions and any core potentials' integrals.", "charges_and_bond_orders": "Charges, Wiberg's bond orders (both in intrinsic atomic orbitals) and frontier levels are ωB97M-V's in SMD. Atoms are numbered by their lines in that point's own structure, and angles are in degrees.", "free_energies": "A free energy adds to each method's energy the zero-point and thermal terms of a rigid rotor and harmonic oscillator, with Grimme's free-rotor entropy for soft modes, at 1 mol/L. Each state is the lowest arrangement that was found for it, with no symmetry number or entropy of conformers, so values are for one bond. Changes of conformer and of hydrogen bonds, the moves of protons away from an intermediate's centre or within the reactants' and products' complexes, and a metal's uptake of water are all taken to be fast.", "barriers_and_rates": "The barrier is the largest rise in free energy along the path, from the separate reactants, their complex, or any intermediate that is reached before that rise's top. B3LYP-D4, with estimated thermal terms, judges which minima off the path are so reached. But where such a minimum seemed deep enough to raise the barrier, and its way in lay within about 30 kJ/mol of that top, ωB97M-V at 25 °C settles it for all methods. Every method's barrier is along the path that is lowest by ωB97M-V, which needn't be its own lowest. Rates are Eyring's, with no tunnelling or recrossing. The continuum is that of pure water at 25 °C at every temperature, which is a rough stand-in for a hot or concentrated bath, and its own entropy is counted in the energy. Bringing molecules together costs a gas's entropy here, so a barrier from the separate reactants probably grows too fast with temperature, by roughly 15 kJ/mol in 100 K, and these rates give no reliable activation energy."}, "known_errors": "These calculations missed their check against measurements, in every method. On 31 measured rates of molecules in water, ωB97M-V's barriers are 13 kJ/mol (17%) off on average, which is over a hundredfold in rate. It orders 49 of 53 clearly different pairs of molecules' rates rightly, but its differences are about as far off as the measured ones are large. Against 19 etch rates of Si, Ge and their compounds, each taken as one site's barrier, it's 27 kJ/mol (30%) off, and orders only 16 of 21 clear pairs rightly, so it doesn't predict selectivities. Its 22 activation energies are 30 kJ/mol (51%) too low on average. No molecule tested an oxidation, fluoride's attack on Si, or any bond of Si or Ge but Si–O, and nothing tested HfO₂, ZrO₂, a low-k film or any III–V compound but AlN. For Si–O bonds, ωB97M-V's barriers are 13 kJ/mol (19%) too high on average for four methylsiloxanes with H₃O⁺ and OH⁻, but 30 (30%) too low against six etch rates of silica. In our own tests, three new searches in place of the one, with an earlier and less thorough way of following them up, moved 102 barriers by 4 kJ/mol (6%) on average, 13 of them by over 10, and by at most 26. Converging and vibrating the structures again in a triple-zeta basis on every atom moved 21 smaller cases' barriers by 1.2 kJ/mol (1.4%) on average, and by at most 4. The forces leave out the grid's response. Adding it, on a finer grid, moved 34 structures' free energies by 0.3 kJ/mol on average (0.4% of a typical barrier), and by at most 3.", "separate_reactants": {"about": "The zero of every level is the cluster alone at 1 mol/L, and the etchant together with its waters at 1 mol/L, each in the continuum.", "cluster": {"centre": "Si2", "centre's_charge": 1.97, "centre's_neighbours": [{"atoms": "Si2–O5", "group": "OH, which leaves", "length_ang": 1.635, "bond_order": 0.75, "charge": -0.92, "hydrogen_bonds_accepted": 0}, {"atoms": "Si2–O1", "group": "OH", "length_ang": 1.635, "bond_order": 0.75, "charge": -0.92, "hydrogen_bonds_accepted": 0, "angle_from_the_leaving_atom": 114}, {"atoms": "Si2–O3", "group": "OH", "length_ang": 1.635, "bond_order": 0.75, "charge": -0.92, "hydrogen_bonds_accepted": 0, "angle_from_the_leaving_atom": 101}, {"atoms": "Si2–O4", "group": "OH", "length_ang": 1.635, "bond_order": 0.75, "charge": -0.92, "hydrogen_bonds_accepted": 0, "angle_from_the_leaving_atom": 114}], "highest_filled_eV": -11.397, "lowest_empty_eV": 0.559}, "etchant_with_its_waters": {"molecules": "NH₃ + 3 H₂O", "highest_filled_eV": -10.594, "imaginary_modes_counted_as_real_per_cm": ["14i"]}}, "mechanism": "associative: the centre takes a new group, and the bond breaks afterwards", "lowest_path_found": [{"point": "the reactants' complex", "molecules": "SiH₄O₄ + NH₃ + 3 H₂O", "free_energy_at_25_C_kJ_per_mol": {"PBE0-D3(BJ)": 6.9, "r²SCAN-D4": 4.4, "LC-ωPBE-D3(BJ)": 14.8, "CCSD(T)": 15.1, "ωB97M-V in C-PCM": 8.2}, "energy_without_thermal_terms_by_ωB97M-V_kJ_per_mol": -50.2, "centre": "Si2", "centre's_charge": 1.94, "centre's_neighbours": [{"atoms": "Si2–O5", "group": "OH, which leaves", "length_ang": 1.641, "bond_order": 0.74, "charge": -0.92, "hydrogen_bonds_accepted": 0}, {"atoms": "Si2–O1", "group": "OH", "length_ang": 1.638, "bond_order": 0.75, "charge": -0.94, "hydrogen_bonds_accepted": 0, "angle_from_the_leaving_atom": 109}, {"atoms": "Si2–O3", "group": "OH", "length_ang": 1.637, "bond_order": 0.75, "charge": -0.95, "hydrogen_bonds_accepted": 0, "angle_from_the_leaving_atom": 108}, {"atoms": "Si2–O4", "group": "OH", "length_ang": 1.63, "bond_order": 0.76, "charge": -0.94, "hydrogen_bonds_accepted": 1, "angle_from_the_leaving_atom": 108}]}, {"point": "saddle 1", "what": "Between the two ends of its descents, Si2–N6 forms.", "unstable_mode_per_cm": "128i", "that_mode_mostly_changes": ["Si2–N6"], "free_energy_at_25_C_kJ_per_mol": {"PBE0-D3(BJ)": 56.9, "r²SCAN-D4": 52.9, "LC-ωPBE-D3(BJ)": 59.0, "CCSD(T)": 57.3, "ωB97M-V in C-PCM": 54.9}, "energy_without_thermal_terms_by_ωB97M-V_kJ_per_mol": -16.3, "centre": "Si2", "centre's_charge": 1.9, "centre's_neighbours": [{"atoms": "Si2–O5", "group": "OH, which leaves", "length_ang": 1.668, "bond_order": 0.68, "charge": -0.89, "hydrogen_bonds_accepted": 1}, {"atoms": "Si2–O1", "group": "OH", "length_ang": 1.654, "bond_order": 0.73, "charge": -0.92, "hydrogen_bonds_accepted": 0, "angle_from_the_leaving_atom": 118}, {"atoms": "Si2–O3", "group": "OH", "length_ang": 1.676, "bond_order": 0.68, "charge": -0.94, "hydrogen_bonds_accepted": 0, "angle_from_the_leaving_atom": 97}, {"atoms": "Si2–O4", "group": "OH", "length_ang": 1.634, "bond_order": 0.77, "charge": -0.94, "hydrogen_bonds_accepted": 0, "angle_from_the_leaving_atom": 117}, {"atoms": "Si2–N6", "group": "NH₃", "length_ang": 2.506, "bond_order": 0.19, "charge": -0.81, "hydrogen_bonds_accepted": 0, "angle_from_the_leaving_atom": 77}]}, {"point": "intermediate 1", "what": "an adduct", "molecules": "SiH₇NO₄ + 3 H₂O", "free_energy_at_25_C_kJ_per_mol": {"PBE0-D3(BJ)": 44.8, "r²SCAN-D4": 40.2, "LC-ωPBE-D3(BJ)": 44.9, "CCSD(T)": 45.8, "ωB97M-V in C-PCM": 47.3}, "energy_without_thermal_terms_by_ωB97M-V_kJ_per_mol": -38.6, "centre": "Si2", "centre's_charge": 1.86, "centre's_neighbours": [{"atoms": "Si2–O5", "group": "OH, which leaves", "length_ang": 1.769, "bond_order": 0.56, "charge": -0.86, "hydrogen_bonds_accepted": 2}, {"atoms": "Si2–O1", "group": "OH", "length_ang": 1.68, "bond_order": 0.69, "charge": -0.93, "hydrogen_bonds_accepted": 0, "angle_from_the_leaving_atom": 95}, {"atoms": "Si2–O3", "group": "OH", "length_ang": 1.659, "bond_order": 0.72, "charge": -0.94, "hydrogen_bonds_accepted": 0, "angle_from_the_leaving_atom": 94}, {"atoms": "Si2–O4", "group": "OH", "length_ang": 1.679, "bond_order": 0.69, "charge": -0.93, "hydrogen_bonds_accepted": 0, "angle_from_the_leaving_atom": 95}, {"atoms": "Si2–N6", "group": "NH₃", "length_ang": 1.977, "bond_order": 0.41, "charge": -0.76, "hydrogen_bonds_accepted": 0, "angle_from_the_leaving_atom": 180}]}, {"point": "saddle 2", "what": "Between the two ends of its descents, H17 moves from O7 to O8 and H19 moves from O8 to O5.", "unstable_mode_per_cm": "816i", "that_mode_mostly_changes": ["O7–H17", "O8–H17"], "free_energy_at_25_C_kJ_per_mol": {"PBE0-D3(BJ)": 95.4, "r²SCAN-D4": 83.6, "LC-ωPBE-D3(BJ)": 100.5, "CCSD(T)": 114.6, "ωB97M-V in C-PCM": 105.3}, "energy_without_thermal_terms_by_ωB97M-V_kJ_per_mol": 34.9, "note": "By ωB97M-V, with the thermal terms, it lies under a neighbouring minimum, and so is no barrier from that side.", "centre": "Si2", "centre's_charge": 1.86, "centre's_neighbours": [{"atoms": "Si2–O5", "group": "OH₂, which leaves", "length_ang": 1.861, "bond_order": 0.46, "charge": -0.75, "hydrogen_bonds_accepted": 0}, {"atoms": "Si2–O1", "group": "OH", "length_ang": 1.646, "bond_order": 0.76, "charge": -0.95, "hydrogen_bonds_accepted": 0, "angle_from_the_leaving_atom": 95}, {"atoms": "Si2–O3", "group": "OH", "length_ang": 1.665, "bond_order": 0.71, "charge": -0.93, "hydrogen_bonds_accepted": 0, "angle_from_the_leaving_atom": 91}, {"atoms": "Si2–O4", "group": "OH", "length_ang": 1.666, "bond_order": 0.71, "charge": -0.92, "hydrogen_bonds_accepted": 0, "angle_from_the_leaving_atom": 91}, {"atoms": "Si2–N6", "group": "NH₃", "length_ang": 1.941, "bond_order": 0.44, "charge": -0.77, "hydrogen_bonds_accepted": 0, "angle_from_the_leaving_atom": 176}], "other_changing_bonds": [{"atoms": "O5–H19", "length_ang": 1.087, "bond_order": 0.56}, {"atoms": "O7–H17", "length_ang": 1.277, "bond_order": 0.38}, {"atoms": "O8–H17", "length_ang": 1.158, "bond_order": 0.48}, {"atoms": "O8–H19", "length_ang": 1.394, "bond_order": 0.28}]}, {"point": "intermediate 2", "what": "an adduct", "molecules": "SiH₈NO₄⁺ + OH⁻ + 2 H₂O", "free_energy_at_25_C_kJ_per_mol": {"PBE0-D3(BJ)": 103.7, "r²SCAN-D4": 94.4, "LC-ωPBE-D3(BJ)": 108.2, "CCSD(T)": 119.4, "ωB97M-V in C-PCM": 112.1}, "energy_without_thermal_terms_by_ωB97M-V_kJ_per_mol": 30.4, "centre": "Si2", "centre's_charge": 1.86, "centre's_neighbours": [{"atoms": "Si2–O5", "group": "OH₂, which leaves", "length_ang": 1.904, "bond_order": 0.42, "charge": -0.72, "hydrogen_bonds_accepted": 0}, {"atoms": "Si2–O1", "group": "OH", "length_ang": 1.635, "bond_order": 0.79, "charge": -0.97, "hydrogen_bonds_accepted": 0, "angle_from_the_leaving_atom": 94}, {"atoms": "Si2–O3", "group": "OH", "length_ang": 1.663, "bond_order": 0.71, "charge": -0.92, "hydrogen_bonds_accepted": 0, "angle_from_the_leaving_atom": 90}, {"atoms": "Si2–O4", "group": "OH", "length_ang": 1.663, "bond_order": 0.71, "charge": -0.92, "hydrogen_bonds_accepted": 0, "angle_from_the_leaving_atom": 90}, {"atoms": "Si2–N6", "group": "NH₃", "length_ang": 1.932, "bond_order": 0.45, "charge": -0.77, "hydrogen_bonds_accepted": 0, "angle_from_the_leaving_atom": 176}]}, {"point": "saddle 3", "what": "Between the two ends of its descents, Si2–O5 breaks and H10 moves from O1 to O7.", "unstable_mode_per_cm": "798i", "that_mode_mostly_changes": ["O7–H10", "O1–H10"], "free_energy_at_25_C_kJ_per_mol": {"PBE0-D3(BJ)": 101.3, "r²SCAN-D4": 91.3, "LC-ωPBE-D3(BJ)": 106.1, "CCSD(T)": 117.2, "ωB97M-V in C-PCM": 111.5}, "energy_without_thermal_terms_by_ωB97M-V_kJ_per_mol": 36.1, "note": "By ωB97M-V, with the thermal terms, it lies under a neighbouring minimum, and so is no barrier from that side.", "centre": "Si2", "centre's_charge": 1.84, "centre's_neighbours": [{"atoms": "Si2–O5", "group": "OH₂, which leaves", "length_ang": 1.982, "bond_order": 0.37, "charge": -0.72, "hydrogen_bonds_accepted": 0}, {"atoms": "Si2–O1", "group": "OH", "length_ang": 1.605, "bond_order": 0.89, "charge": -1.05, "hydrogen_bonds_accepted": 0, "angle_from_the_leaving_atom": 94}, {"atoms": "Si2–O3", "group": "OH", "length_ang": 1.668, "bond_order": 0.7, "charge": -0.93, "hydrogen_bonds_accepted": 0, "angle_from_the_leaving_atom": 88}, {"atoms": "Si2–O4", "group": "OH", "length_ang": 1.668, "bond_order": 0.7, "charge": -0.93, "hydrogen_bonds_accepted": 0, "angle_from_the_leaving_atom": 88}, {"atoms": "Si2–N6", "group": "NH₃", "length_ang": 1.936, "bond_order": 0.44, "charge": -0.77, "hydrogen_bonds_accepted": 0, "angle_from_the_leaving_atom": 173}], "other_changing_bonds": [{"atoms": "O1–H10", "length_ang": 1.195, "bond_order": 0.44}, {"atoms": "O7–H10", "length_ang": 1.227, "bond_order": 0.42}]}, {"point": "the products' complex", "molecules": "SiH₅NO₃ + 4 H₂O", "free_energy_at_25_C_kJ_per_mol": {"PBE0-D3(BJ)": 71.5, "r²SCAN-D4": 72.3, "LC-ωPBE-D3(BJ)": 80.3, "CCSD(T)": 84.6, "ωB97M-V in C-PCM": 85.1}, "energy_without_thermal_terms_by_ωB97M-V_kJ_per_mol": 12.1, "centre": "Si2", "centre's_charge": 1.87, "centre's_neighbours": [{"atoms": "Si2–O5", "group": "OH₂, which leaves", "length_ang": 3.761, "bond_order": 0, "charge": -0.79, "hydrogen_bonds_accepted": 1}, {"atoms": "Si2–O1", "group": "OH", "length_ang": 1.65, "bond_order": 0.72, "charge": -0.92, "hydrogen_bonds_accepted": 0}, {"atoms": "Si2–O3", "group": "O", "length_ang": 1.565, "bond_order": 1.08, "charge": -1.12, "hydrogen_bonds_accepted": 1}, {"atoms": "Si2–O4", "group": "OH", "length_ang": 1.628, "bond_order": 0.76, "charge": -0.95, "hydrogen_bonds_accepted": 0}, {"atoms": "Si2–N6", "group": "NH₃", "length_ang": 1.855, "bond_order": 0.49, "charge": -0.81, "hydrogen_bonds_accepted": 0}]}], "barrier": {"at_25_C_kJ_per_mol": {"ωB97M-V": 110.9, "PBE0-D3(BJ)": 103.7, "r²SCAN-D4": 94.4, "LC-ωPBE-D3(BJ)": 108.2, "CCSD(T)": 119.4, "ωB97M-V in C-PCM": 112.1}, "range_over_the_methods_kJ_per_mol": 25.0, "that_range_as_percent_of_ωB97M-V's_barrier": 23, "by_ωB97M-V_it_runs": "from the separate reactants to intermediate 2", "its_parts_by_ωB97M-V_kJ_per_mol": {"energy_in_a_vacuum": 7.5, "the_continuum": 23.0, "zero_point_energy": 18.8, "thermal_enthalpy": -8.7, "minus_T_times_entropy": 70.4}, "the_same_rise_by_the_structures'_B3LYP-D4_kJ_per_mol": 106.6, "the_same_rise_in_repeats_kJ_per_mol": {"ωB97M-V/def2-QZVPPD": 116.4, "ωB97M-V by Psi4": 110.8}}, "rates": [{"celsius": 25, "barrier_by_ωB97M-V_kJ_per_mol": 110.9, "log10_of_the_rate_per_second_with_1_mol_per_L_of_etchant": {"ωB97M-V": -6.6, "PBE0-D3(BJ)": -5.4, "r²SCAN-D4": -3.7, "LC-ωPBE-D3(BJ)": -6.2, "CCSD(T)": -8.1, "ωB97M-V in C-PCM": -6.9}, "log10_of_the_dilute_rate_constant_from_the_separate_reactants_by_ωB97M-V_L_per_mol_s": -6.6}, {"celsius": 80, "barrier_by_ωB97M-V_kJ_per_mol": 123.5, "log10_of_the_rate_per_second_with_1_mol_per_L_of_etchant": {"ωB97M-V": -5.4, "PBE0-D3(BJ)": -4.3, "r²SCAN-D4": -3.0, "LC-ωPBE-D3(BJ)": -5.0, "CCSD(T)": -6.7, "ωB97M-V in C-PCM": -5.6}}], "another_path": {"mechanism": "associative: the centre takes a new group, and the bond breaks afterwards", "points": ["the reactants' complex", "saddle 1", "intermediate 1", {"point": "saddle 4", "what": "Between the two ends of its descents, Si2–O5 breaks, H10 moves from O1 to O7 and H17 moves from O7 to O5.", "unstable_mode_per_cm": "155i", "that_mode_mostly_changes": ["Si2–O5"], "free_energy_at_25_C_kJ_per_mol": {"ωB97M-V": 113.0, "PBE0-D3(BJ)": 105.7, "r²SCAN-D4": 98.8, "LC-ωPBE-D3(BJ)": 112.1, "CCSD(T)": 123.6, "ωB97M-V in C-PCM": 112.1}, "energy_without_thermal_terms_by_ωB97M-V_kJ_per_mol": 41.2, "centre": "Si2", "centre's_charge": 1.88, "centre's_neighbours": [{"atoms": "Si2–O5", "group": "OH₂, which leaves", "length_ang": 2.363, "bond_order": 0.2, "charge": -0.77, "hydrogen_bonds_accepted": 0}, {"atoms": "Si2–O1", "group": "OH", "length_ang": 1.613, "bond_order": 0.83, "charge": -0.97, "hydrogen_bonds_accepted": 0, "angle_from_the_leaving_atom": 85}, {"atoms": "Si2–O3", "group": "OH", "length_ang": 1.625, "bond_order": 0.79, "charge": -0.94, "hydrogen_bonds_accepted": 0, "angle_from_the_leaving_atom": 88}, {"atoms": "Si2–O4", "group": "OH", "length_ang": 1.645, "bond_order": 0.74, "charge": -0.92, "hydrogen_bonds_accepted": 0, "angle_from_the_leaving_atom": 82}, {"atoms": "Si2–N6", "group": "NH₃", "length_ang": 1.877, "bond_order": 0.49, "charge": -0.77, "hydrogen_bonds_accepted": 0, "angle_from_the_leaving_atom": 174}], "other_changing_bonds": [{"atoms": "O1–H10", "length_ang": 1.052, "bond_order": 0.6}, {"atoms": "O5–H17", "length_ang": 1.022, "bond_order": 0.67}, {"atoms": "O7–H10", "length_ang": 1.459, "bond_order": 0.24}, {"atoms": "O7–H17", "length_ang": 1.563, "bond_order": 0.19}]}, "the products' complex"], "barrier_at_25_C_kJ_per_mol": {"ωB97M-V": 113.0, "PBE0-D3(BJ)": 105.7, "r²SCAN-D4": 98.8, "LC-ωPBE-D3(BJ)": 112.1, "CCSD(T)": 123.6, "ωB97M-V in C-PCM": 112.1}}, "net_reaction": {"about": "That bond's reaction with the neutral reagent, between separate molecules in the continuum with no explicit water, each at 1 mol/L but for water, which is pure. Against eight measured equilibria, ωB97M-V's net reactions are 28 kJ/mol (109%) too favourable for the four in which HF replaces a borate's OH, and 6 (47%) off on average for the rest.", "smiles": "N + O[Si](O)(O)O >> N[Si](O)(O)O + O", "free_energy_at_25_C_kJ_per_mol": {"ωB97M-V": 44.4, "PBE0-D3(BJ)": 42.2, "r²SCAN-D4": 47.3, "LC-ωPBE-D3(BJ)": 41.1, "CCSD(T)": 44.9, "ωB97M-V in C-PCM": 50.0}, "energy_without_thermal_terms_by_ωB97M-V_kJ_per_mol": 36.4}, "other_saddles_or_held_points": {"about": "These are the structures' own B3LYP-D4 energies, with no thermal terms, above the reactants' complex. None is on the paths above.", "list": [{"between": ["the reactants' complex", "an adduct"], "is_a_saddle": true, "energy_kJ_per_mol": 63.6, "changing_bonds_ang": ["Si–O 2.05", "N–H 1.38", "O–H 1.14"]}, {"between": ["the products' complex", "an adduct"], "is_a_saddle": true, "energy_kJ_per_mol": 88.8, "changing_bonds_ang": ["Si–O 2.24"]}, {"between": ["intermediate 2", "an adduct"], "is_a_saddle": true, "energy_kJ_per_mol": 98.0, "changing_bonds_ang": ["O–H 1.20", "O–H 1.23"]}, {"between": ["intermediate 1", "an adduct"], "is_a_saddle": true, "energy_kJ_per_mol": 103.3, "changing_bonds_ang": ["O–H 1.24", "O–H 1.18", "O–H 1.66"]}]}, "starts_in_the_search": 9761, "series": ["Si–OH, with OH or OSiH₃ on the centre, in which what changes is the number of OSiH₃ groups on the centre", "Si–OH, with OH or F on the centre, in which what changes is the number of F groups on the centre", "Si(OH)₃ bound to a precursor's leftover group, in which what changes is the group that leaves", "Si–OH, with OH or CH₃ on the centre, in which what changes is the number of CH₃ groups on the centre", "Si(OH)₃–OH with each etchant"], "structures_ang": {"the separate cluster": ["O -0.570 -1.533 0.011", "Si 0.000 -0.001 0.001", "O -1.111 1.107 -0.460", "O 1.263 -0.134 -1.029", "O 0.416 0.558 1.480", "H -1.345 -1.737 0.555", "H -1.536 1.007 -1.324", "H 1.793 0.654 -1.218", "H 1.091 0.079 1.984"], "the reactants' complex": ["O -0.174 -1.889 1.271", "Si -0.073 -1.515 -0.320", "O 1.463 -1.165 -0.767", "O -1.101 -0.289 -0.633", "O -0.563 -2.814 -1.195", "N -0.938 0.944 -2.961", "O 2.666 0.528 0.980", "O -1.400 1.643 1.291", "O 0.521 0.353 2.700", "H 0.078 -1.177 1.908", "H -0.643 0.313 -3.711", "H -1.036 0.191 -1.550", "H -0.007 -3.607 -1.194", "H 1.957 -0.526 -0.188", "H -1.831 1.350 -3.252", "H -0.259 1.710 -2.939", "H 1.968 0.566 1.677", "H 2.741 1.436 0.649", "H -1.377 0.959 0.577", "H -2.296 1.598 1.657", "H -0.209 0.922 2.339", "H 0.515 0.469 3.662"], "saddle 1": ["O -2.337 1.900 -0.339", "Si -1.241 1.221 0.698", "O -1.783 1.883 2.139", "O -1.380 -0.379 1.000", "O 0.297 1.865 0.729", "N -0.243 0.449 -1.467", "O -0.675 -2.469 -0.582", "O 2.036 -2.199 -0.504", "O 2.532 0.231 0.651", "H -2.285 1.636 -1.267", "H -2.700 1.693 2.381", "H -1.128 -1.078 0.348", "H 0.443 2.469 1.475", "H 0.047 1.257 -2.024", "H -0.831 -0.133 -2.068", "H 0.603 -0.093 -1.280", "H 0.315 -2.429 -0.575", "H -0.900 -3.281 -0.104", "H 2.232 -1.320 -0.091", "H 2.446 -2.164 -1.381", "H 2.819 0.135 1.571", "H 1.733 0.807 0.692"], "intermediate 1": ["O -0.012 -2.382 -0.050", "Si -0.305 -0.871 -0.723", "O -1.381 0.166 -0.002", "O 0.185 -0.602 -2.307", "O 1.107 -0.099 0.013", "N -1.888 -1.731 -1.537", "O 1.439 2.610 -0.221", "O -0.578 2.253 1.712", "O 1.090 0.228 2.739", "H 0.745 -2.413 0.552", "H -1.044 0.879 0.586", "H 1.003 -0.093 -2.393", "H 1.956 -0.506 -0.217", "H -1.634 -2.524 -2.134", "H -2.419 -1.078 -2.120", "H -2.533 -2.088 -0.827", "H 1.361 1.623 -0.229", "H 1.131 2.893 -1.095", "H 0.085 2.595 1.073", "H -0.053 1.640 2.272", "H 1.130 0.019 1.773", "H 0.614 -0.517 3.137"], "saddle 2": ["O 0.598 1.100 -0.630", "Si 1.069 0.262 0.707", "O 0.602 0.783 2.219", "O 2.164 -0.983 0.552", "O -0.358 -0.931 0.657", "N 2.590 1.457 0.863", "O -1.703 0.434 -1.793", "O -2.550 0.189 0.458", "O -0.620 -1.957 -1.786", "H -0.260 0.876 -1.100", "H -0.170 0.350 2.608", "H 1.803 -1.880 0.517", "H -0.392 -1.472 -0.187", "H 3.190 1.227 1.661", "H 2.297 2.432 0.983", "H 3.183 1.429 0.028", "H -2.279 0.350 -0.657", "H -2.156 1.023 -2.412", "H -1.343 -0.473 0.679", "H -3.280 -0.447 0.496", "H -1.109 -1.103 -1.980", "H -1.275 -2.664 -1.884"], "intermediate 2": ["O 0.584 1.041 -0.587", "Si 1.007 0.203 0.752", "O 0.457 0.688 2.245", "O 2.079 -1.063 0.639", "O -0.446 -1.021 0.619", "N 2.522 1.375 1.003", "O -1.484 0.371 -1.977", "O -2.737 0.157 0.244", "O -0.591 -2.016 -1.778", "H -0.233 0.795 -1.156", "H -0.319 0.234 2.603", "H 1.708 -1.955 0.578", "H -0.461 -1.543 -0.255", "H 3.078 1.131 1.829", "H 2.232 2.352 1.118", "H 3.157 1.351 0.199", "H -2.373 0.353 -0.694", "H -1.699 0.883 -2.769", "H -1.358 -0.571 0.628", "H -2.824 1.018 0.680", "H -1.003 -1.111 -2.028", "H -1.295 -2.673 -1.891"], "saddle 3": ["O 0.525 0.952 -0.636", "Si 0.987 0.194 0.702", "O 0.505 0.729 2.207", "O 1.971 -1.150 0.631", "O -0.571 -1.031 0.720", "N 2.580 1.277 0.896", "O -1.464 0.426 -1.913", "O -2.835 0.301 0.330", "O -0.939 -2.140 -1.667", "H -0.450 0.710 -1.282", "H -0.281 0.317 2.591", "H 1.540 -2.016 0.640", "H -0.636 -1.579 -0.119", "H 3.142 1.024 1.715", "H 2.348 2.270 0.988", "H 3.191 1.193 0.078", "H -2.463 0.478 -0.586", "H -1.540 0.998 -2.690", "H -1.444 -0.535 0.732", "H -2.886 1.167 0.761", "H -1.154 -1.205 -1.963", "H -0.127 -2.382 -2.138"], "the products' complex": ["O -0.051 -3.421 0.380", "Si -0.126 -1.786 0.172", "O -0.379 -0.909 1.444", "O 1.101 -1.420 -0.832", "O 2.941 0.369 -0.122", "N -1.578 -1.589 -0.966", "O 1.693 2.602 0.804", "O -0.817 1.615 1.108", "O -1.887 1.218 -1.381", "H -0.619 -3.812 1.060", "H -0.664 0.624 1.297", "H 1.782 -0.748 -0.543", "H 2.513 1.195 0.225", "H -1.463 -2.097 -1.851", "H -1.727 -0.579 -1.205", "H -2.452 -1.927 -0.546", "H 3.493 0.045 0.606", "H 1.660 3.301 0.133", "H 0.751 2.316 0.928", "H -1.385 1.949 1.818", "H -1.261 1.575 -2.029", "H -1.523 1.480 -0.499"], "saddle 4": ["O 1.645 0.454 0.120", "Si 0.499 0.657 1.237", "O -0.983 1.155 0.798", "O 0.663 -0.046 2.716", "O -0.172 -1.534 0.659", "N 1.079 2.330 1.858", "O 1.200 -1.407 -1.492", "O -2.504 0.002 -1.057", "O -0.888 -1.014 -2.977", "H 1.555 -0.316 -0.591", "H 1.084 3.032 1.109", "H 0.440 -0.989 2.736", "H -1.117 -1.608 0.453", "H -1.536 0.663 0.129", "H 2.034 2.297 2.236", "H 0.481 2.702 2.606", "H 0.320 -1.667 -0.227", "H 1.889 -2.063 -1.667", "H -1.936 -0.384 -1.779", "H -3.061 -0.730 -0.751", "H -0.670 -0.346 -3.644", "H -0.022 -1.188 -2.473"]}, "run_times": ["search by a learned potential (OrbMol-v2) plus a model of solvation, 2 runs (13 to 22 atoms): 248 to 1,352 s each on 16 vCPUs (AMD EPYC).", "convergence of saddles, with the descents to their ends, by B3LYP-D4 in C-PCM water, in PySCF, 13 runs (22 atoms): 43 to 596 s each on 8 vCPUs (AMD EPYC, Intel Xeon).", "relaxation of the lowest candidates by B3LYP-D4 in C-PCM water, in PySCF, 5 runs (22 atoms): 97 to 331 s each on 8 vCPUs (AMD EPYC, Intel Xeon).", "vibrations by B3LYP-D4 in C-PCM water, in PySCF, 8 runs (22 atoms): 346 to 491 s each on 16 vCPUs (AMD EPYC, Intel Xeon).", "def2-TZVPD single points in PySCF, in four functionals in SMD water, and in ωB97M-V also in C-PCM and a vacuum, 17 runs (3 to 22 atoms): 14 to 571 s each on 4 vCPUs (AMD EPYC, Intel Xeon).", "search by a learned potential (OrbMol-v2) plus a model of solvation, 4 runs (3 to 10 atoms): 10 to 237 s each on 4 vCPUs (AMD EPYC).", "relaxation of the lowest candidates by B3LYP-D4 in C-PCM water, in PySCF, 5 runs (3 to 13 atoms): 17 to 100 s each on 4 vCPUs (AMD EPYC, Intel Xeon).", "vibrations by B3LYP-D4 in C-PCM water, in PySCF, 5 runs (3 to 13 atoms): 7 to 175 s each on 4 vCPUs (AMD EPYC).", "ωB97M-V/def2-QZVPPD single point in SMD water, in PySCF, 8 runs (22 atoms): 193 to 392 s each on 8 vCPUs (AMD EPYC, Intel Xeon).", "ωB97M-V/def2-QZVPPD single point in SMD water, in PySCF, 2 runs (9 to 13 atoms): 47 to 50 s each on 4 vCPUs (AMD EPYC, Intel Xeon)."]}